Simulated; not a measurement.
{"formula": "Cd2GeCl6", "space_group": "P-31m", "property": "band gap", "method": {"name": "HSE06, without phonons or spin–orbit coupling, but for the values that name the coupling", "program": "dft", "known_error": "In our tests on 31 oxides and halides of Zn, Cd, Ga, In, Ge, Sn or Sb, HSE06's gap was nearly always narrower than the measured one, by 0.55 eV on average."}, "structure": {"cell": {"a": 6.668, "c": 5.838}, "sites": [["Cd", "2c", "1/3", "2/3", 0], ["Ge", "1a", 0, 0, 0], ["Cl", "6k", 0.338, 0, 0.248]], "relaxed_in": "r²SCAN+rVV10", "starting_structure": "a calculated one from the Alexandria database"}, "values": {"band_gap_eV": 4.0, "gap_type": "indirect", "valence_top_at": "A", "conduction_bottom_at": "Γ", "least_direct_gap_eV": 4.4, "least_direct_gap_at": "A", "band_gap_with_spin_orbit_eV": 4.0}, "ground_state": {"method": "r²SCAN+rVV10", "program": "dft", "energy_above_hull_meV_per_atom": 36, "band_gap_eV": 3.32, "magnetic_order": "none"}, "notes_on_the_results": {"notes": ["Spin–orbit coupling doesn't change the gap in r²SCAN on this structure, and so is taken not to change HSE06's."]}, "run_times": {"this_property": ["HSE06 single point with band energies (9 atoms, 36 k-points, bands at 3 k-points): 21 s on 16 vCPUs (Intel Xeon).", "r²SCAN single point, 2 runs (9 atoms): 7 s (4×4×4 k-mesh) and 12 s (252 k-points) on 4 vCPUs (Intel Xeon).", "r²SCAN single point with band energies, 2 runs (9 atoms, 4×4×4 k-mesh): 11 s (bands at 13 k-points) and 19 s (bands at 49 k-points) on 4 vCPUs (Intel Xeon).", "r²SCAN+SOC single point with band energies (9 atoms, 4×4×4 k-mesh, with a search for the band edges over many further k-points): 10 s on 16 vCPUs (Intel Xeon).", "Together these used 12 vCPU-minutes.", "Of these, the runs added for a study of the band edges with spin–orbit coupling (methods run: r²SCAN, r²SCAN+SOC) used 5.9 vCPU-minutes.", "A calculation may also rest on runs that weren't added for it."]}}